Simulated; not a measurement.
{"formula": "CsTl2Cu2F7", "space_group": "I4/mmm", "property": "relaxed structure and formation energy", "method": {"name": "r²SCAN+U (U = 3 eV on Cu)", "program": "our DFT code", "known_error": "On oxides, oxysalts and halides of mono- and divalent Cu in our tests, each left out of the fit of its elements' energies, it missed measured formation enthalpies by 0.02 eV per atom on average. Its competing phases and elements may have used any of our builds. Put on one zero, their energies agreed within 0.13 meV per atom in nine of ten, but about one magnetic run in fifty ended in another state."}, "notes": ["A learned potential took the relaxation's first steps, and DFT finished it. No distortion of lower symmetry was looked for, except any that an order of spins or orbitals brings, so the crystal may be unstable against one.", "The values with spin–orbit coupling rest on a further run, with no atom moved and the spins started along c. All the others leave it out. In our tests on six compounds, our DFT code and VASP differed by 0.01 eV per atom on average in the coupling's effect on the formation energy.", "The hull is built from a list of measured and predicted phases of these elements, in the same method. Most of those were relaxed by a learned potential and then loosely by DFT, which in a few left the potential's cell as it was.", "The energies of the metals with a U, and of O₂, F₂ and Cl₂, each have a shift that is fitted to measured formation enthalpies.", "A label such as F1 counts that element's sites, in the structure's order.", "The formation energy is relative to bcc Cs, hcp Tl, Cu's fitted energy and F₂'s fitted energy.", "Our list of phases has no other structure of this formula, so none was compared.", "Its gap is called direct or indirect in the zone of the magnetic cell, which is twice as large as the crystal's primitive cell and folds its bands.", "In our tests on five chlorides and bromides, the gap in r²SCAN with a U was up to 1.5 eV too narrow. We have tested no fluoride, whose gap may be several eV too narrow.", "r²SCAN+U can choose the wrong magnetic order, or give one to a crystal that really has none.", "Where Cu is beyond divalent, the gap and the moments can be false: r²SCAN with a U gave both to LaCuO₃, whose films are paramagnetic metals (Wang et al., arXiv:2504.07369, 2025)."], "caution": "Some of these results are doubtful; see the notes after them.", "values": {"formation_energy_eV_per_atom": -2.085, "energy_above_hull_meV_per_atom": 36, "band_gap_eV": 2.01, "gap_is_direct": true, "least_direct_gap_eV": 2.01, "density_g_per_cm3": 6.86, "volume_Å3_per_atom": 16.16, "magnetic_order": "antiferromagnetic", "kind_of_order_is_decided_in_this_method": true, "net_moment_μB_per_formula_unit": 0.0, "formation_energy_with_spin_orbit_eV_per_atom": -2.053, "band_gap_with_spin_orbit_eV": 2.01, "dimensions_of_bonding": 3, "is_polar": false, "nearest_neighbours_Å": {"Cu–F": 1.86, "Tl–F": 2.82, "Cs–F": 2.97}, "neighbours": {"Cs": "12 F (8 at 2.97 and 4 at 3.01 Å) [CsF₁₂ cuboctahedron]", "Tl": "9 F (4 at 2.82, 1 at 2.94 and 4 at 3.01 Å)", "Cu": "6 F (1 at 1.86, 1 at 2.00 and 4 at 2.13 Å) [CuF₆ octahedron, uneven bonds]", "F1": "2 Cu at 2.00 Å (180° apart) and 4 Cs at 3.01 Å", "F2": "1 Cu at 1.86 Å and 5 Tl (1 at 2.94 and 4 at 3.01 Å)", "F3": "2 Cu at 2.13 Å (176° apart), 2 Tl at 2.82 Å and 2 Cs at 2.97 Å"}, "shortest_distances_of_other_pairs_Å": {"Tl–Cu": 3.57, "Cs–Cu": 3.61, "Cs–Tl": 3.92, "Cu–Cu": 4.0}, "lowest_mixture_of_other_formulas": [{"formula": "Tl2CuF4", "space_group": "Cmce", "share_of_atoms": 0.5, "formation_energy_eV_per_atom": -1.934, "structure_is_from": "our own calculations"}, {"formula": "Cs7Cu6F19", "space_group": "P2_1/c", "share_of_atoms": 0.381, "formation_energy_eV_per_atom": -2.425, "structure_is_from": "the Materials Project"}, {"formula": "TlCuF3", "space_group": "I4/mcm", "share_of_atoms": 0.119, "formation_energy_eV_per_atom": -1.937, "structure_is_from": "our own calculations"}], "energy_above_that_mixture_meV_per_atom": 36}, "structure": {"cell": {"a": 4.252, "c": 21.452}, "sites": [["Cs", "2a", 0, 0, 0], ["Tl", "4e", 0, 0, 0.183], ["Cu", "4e", 0, 0, 0.4068], ["F", "2b", 0, 0, 0.5], ["F", "4e", 0, 0, 0.32], ["F", "8g", 0, 0.5, 0.0965]], "relaxed_in": "r²SCAN+U (U = 3 eV on Cu)", "before_relaxation": {"source": "a calculated one from the Alexandria database", "space_group": "I4/mmm", "cell": {"a": 4.231, "c": 22.257}, "sites": [["Cs", "2a", 0, 0, 0], ["Tl", "4e", 0, 0, 0.1854], ["Cu", "4e", 0, 0, 0.4053], ["F", "2b", 0, 0, 0.5], ["F", "4e", 0, 0, 0.3169], ["F", "8g", 0, 0.5, 0.0973]]}}, "notes_on_the_results": {"notes": ["Through its 9 F, Tl shares faces with 4 Tl and 4 Cu, edges with 4 Tl, and corners with 4 Tl and 1 Cu. Through its 6 F, Cu shares faces with 4 Tl, and corners with 1 Tl and 5 Cu (Cu–F–Cu 176 to 180°). That count leaves out Cs.", "Occupations of the d shells' natural orbitals, out of 1 for each spin, with U = 3 eV on Cu: Cu, majority 1.00 × 3, 0.99 × 2 and minority 1.00 × 3, 0.99, 0.21.", "The electrons with a U may settle in several states, and this is the lowest that a search found in this cell."]}, "run_times": {"relaxation_and_ground_state": ["The learned potential PET-MAD, first guess at the structure, which DFT may not use (12 atoms): 8 s on 4 vCPUs (AMD EPYC).", "Our DFT code, r²SCAN+U single point, 12 runs: from 8 s (12 atoms, 64 k-points, light settings) to 35 s (24 atoms, 32 k-points, spin-polarised, light settings) on 4 vCPUs (Intel Xeon), summing to 4.3 min.", "Our DFT code, r²SCAN+U single point, 2 runs (24 atoms, 36 k-points, spin-polarised, light settings): 11 to 17 s each on 16 vCPUs (Intel Xeon).", "Our DFT code, r²SCAN+U search for the lowest filling of the orbitals, 2 runs (spin-polarised, light settings): 30 s (24 atoms, 9 k-points) and 2.5 min (12 atoms, 25 k-points) on 4 vCPUs (Intel Xeon).", "Our DFT code, r²SCAN+U relaxation (12 atoms, 64 k-points, spin-polarised, 6 steps): 47 s on 4 vCPUs (Intel Xeon).", "Our DFT code, r²SCAN+U relaxation, 3 runs (spin-polarised): from 15 s (12 atoms, 243 k-points, 2 steps) to 37 s (24 atoms, 100 k-points, 4 steps) on 16 vCPUs (Intel Xeon), summing to 71 s.", "Our DFT code, r²SCAN+U single point with band energies, 3 runs (24 atoms, spin-polarised): from 14 s (20 k-points, bands at 11 k-points) to 93 s (100 k-points, bands at 74 k-points) on 16 vCPUs (Intel Xeon), summing to 2.3 min.", "Our DFT code, r²SCAN+U+SOC single point with band energies (24 atoms, 20 k-points, bands at 11 k-points): 45 s on 16 vCPUs (Intel Xeon).", "Together these used 1.8 vCPU-hours."]}}